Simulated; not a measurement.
{"formula": "KPdU2S4", "space_group": "Cmcm", "property": "band gap", "method": {"name": "HSE06, without phonons or spin–orbit coupling", "program": "dft", "known_error": "We have no test on such magnets, and in our tests on four magnetic dioxides of actinides HSE06 missed the measured gap by 0.3 eV on average."}, "notes": ["The least direct gap is taken within one spin.", "HSE06's band edges were sought on its k-mesh, at points where the ground state's bands lie at or near their edges, and where its own levels pointed to a narrower gap. So a place that symmetry doesn't fix is usually taken from those bands, and is only rough.", "HSE06 with spin–orbit coupling isn't set up here for magnets.", "Spin–orbit coupling, which is left out, splits a partly filled f shell, and may change this gap markedly.", "Coordinates of k are in the reciprocal axes of the conventional cell.", "The remaining notes are on the crystal's structure and ground state.", "A partly filled 5f shell has several states in r²SCAN, and a calculation can end in one that is up to 0.1 eV per atom above the lowest, with another gap and another ranking of the magnetic orders. In our tests, r²SCAN's volumes for metals with moments on uranium ran from 4% too small to 7% too large.", "DFT can miss strong correlation in the 5f bands of uranium, so the real states at the Fermi level may be quite different.", "r²SCAN can give a metal moments that are too large, or that the real one lacks, and can choose the wrong order."], "caution": "Some of these results are doubtful; see the notes after them.", "values": {"band_gap_eV": 0.55, "gap_type": "indirect, but nearly direct", "valence_top_at": "near k = (0.26, 1, 0)", "conduction_bottom_at": "near k = (0.21, 1, 0)", "least_direct_gap_eV": 0.56, "least_direct_gap_at": "near k = (0.24, 1, 0)", "band_gap_with_spin_orbit_eV": null}, "structure": {"cell": {"a": 4.032, "b": 13.593, "c": 13.902}, "sites": [["K", "4c", 0, 0.1126, 0.25], ["Pd", "4c", 0, 0.8388, 0.25], ["U", "8f", 0, 0.3665, 0.0674], ["S", "4a", 0, 0, 0], ["S", "4c", 0, 0.4397, 0.25], ["S", "8f", 0, 0.266, 0.6067]], "relaxed_in": "r²SCAN", "starting_structure": "a calculated one from the Alexandria database"}, "ground_state": {"method": "r²SCAN", "program": "dft", "energy_above_hull_meV_per_atom": 15, "band_gap_eV": 0.0, "band_gap_with_spin_orbit_eV": 0.0, "magnetic_order": "ferromagnetic"}, "notes_on_the_results": {"notes": ["At their nearest, the two edges' k-points lie 0.07 Å⁻¹ apart.", "Both edges belong to the majority spin.", "HSE06's state is the lower of two that were found with the d or f orbitals filled differently, by 10 meV per atom.", "HSE06 can hold up moments and open a false gap in a compound of a 4d or 5d metal that is really a metal, as many ruthenates and molybdates are.", "The structure was relaxed as a metal's, since r²SCAN leaves it no gap.", "The remaining notes are on the crystal's structure and ground state.", "The ground state's moments on uranium are the spins alone, without the orbital moments that spin–orbit coupling brings. The real moments on uranium, and their order, may be quite different, and in many such metals they vanish."]}, "run_times": {"this_property": ["HSE06 single point with band energies (16 atoms, 40 k-points, bands at 9 k-points, spin-polarised): 39 min on 16 vCPUs (Intel Xeon).", "HSE06 single point with band energies, 4 runs (16 atoms, 40 k-points, spin-polarised): from 69 min (bands at 9 k-points) to 76 min (bands at 15 k-points) on 32 vCPUs (Intel Xeon), summing to 4.8 h.", "PBEsol+U single point, 2 runs (16 atoms, 12 k-points, spin-polarised): 59 s to 7.7 min each on 4 vCPUs (Intel Xeon).", "PBEsol+U search for the lowest filling of the orbitals (16 atoms, 12 k-points, spin-polarised, light settings): 7.9 min on 16 vCPUs (Intel Xeon).", "Together these used 166 vCPU-hours."]}}